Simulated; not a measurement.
{"formula": "Sr7H12Cl2", "space_group": "P-6", "property": "Raman spectrum", "method": {"name": "harmonic modes at Γ, from force constants, Born charges and Raman tensors by perturbation theory in r²SCAN, with Placzek's formula for a powder's areas at 532 nm and 300 K, off resonance", "program": "The DFT code, with our own scripts for the modes, their symmetries and their areas", "known_error": "In our tests on 40 insulators, half of 110 measured Raman lines were met within 1.4%, and nine in ten within 7%; the line of largest area was the one that is measured strongest in 8 of 10 crystals (whose spectra we took from memory), and no efficiency was set against a measured one."}, "notes": ["Strongest means of largest area. Widths aren't calculated, and a narrow line may stand taller.", "Only a few kinds of bond are examined in naming a mode's motion, so it may also stretch others.", "Polar modes are given at their transverse frequencies, with only the Raman area that is scattered within about 15 cm⁻¹ of those. Their longitudinal and oblique waves scatter at other frequencies, and are left out of the lines, the total and the shares.", "The remaining notes are on the crystal's structure and ground state.", "The gap in r²SCAN is typically 20 to 30% too narrow, by our tests."], "caution": "Some of these results are doubtful; see the notes after them.", "values": {"lines_allowed_by_symmetry": 32, "strongest_line_cm-1": 668, "strongest_line_percent_of_area": 17, "strongest_line_efficiency_1e-9_per_cm_per_sr": 35, "total_efficiency_1e-9_per_cm_per_sr": 210, "lines": [{"frequency_cm-1": 85, "symmetry": "E″", "area_percent_of_strongest": 1, "kinetic_energy_and_motion": "Sr 99%"}, {"frequency_cm-1": 88, "symmetry": "A′", "area_percent_of_strongest": "<1", "kinetic_energy_and_motion": "Sr 99%"}, {"frequency_cm-1": 95, "symmetry": "E′", "area_percent_of_strongest": "<1", "kinetic_energy_and_motion": "Sr 94%"}, {"frequency_cm-1": 100, "symmetry": "E″", "area_percent_of_strongest": 2, "kinetic_energy_and_motion": "Sr 99%"}, {"frequency_cm-1": 105, "symmetry": "A′", "area_percent_of_strongest": 15, "kinetic_energy_and_motion": "Sr 99%"}, {"frequency_cm-1": 109, "symmetry": "E′", "area_percent_of_strongest": "<1", "kinetic_energy_and_motion": "Sr 84%, Cl 16%"}, {"frequency_cm-1": 133, "symmetry": "E′", "area_percent_of_strongest": 3, "kinetic_energy_and_motion": "Sr 64%, Cl 36%"}, {"frequency_cm-1": 140, "symmetry": "E′", "area_percent_of_strongest": 2, "kinetic_energy_and_motion": "Cl 73%, Sr 27%"}, {"frequency_cm-1": 150, "symmetry": "A′", "area_percent_of_strongest": 5, "kinetic_energy_and_motion": "Sr 100%"}, {"frequency_cm-1": 155, "symmetry": "E′", "area_percent_of_strongest": 2, "kinetic_energy_and_motion": "Sr 82%, Cl 17%"}, {"frequency_cm-1": 160, "symmetry": "A′", "area_percent_of_strongest": "<1", "kinetic_energy_and_motion": "Sr 99%"}, {"frequency_cm-1": 171, "symmetry": "E′", "area_percent_of_strongest": 9, "kinetic_energy_and_motion": "Sr 57%, Cl 43%"}, {"frequency_cm-1": 563, "symmetry": "E′", "area_percent_of_strongest": 11, "kinetic_energy_and_motion": "H 99%; stretches Sr–H"}, {"frequency_cm-1": 611, "symmetry": "E″", "area_percent_of_strongest": 9, "kinetic_energy_and_motion": "H 100%; stretches Sr–H"}, {"frequency_cm-1": 668, "symmetry": "A′", "area_percent_of_strongest": 100, "kinetic_energy_and_motion": "H 100%; stretches Sr–H"}, {"frequency_cm-1": 706, "symmetry": "A′", "area_percent_of_strongest": 15, "kinetic_energy_and_motion": "H 99%; stretches Sr–H"}, {"frequency_cm-1": 717, "symmetry": "E′", "area_percent_of_strongest": 7, "kinetic_energy_and_motion": "H 99%; stretches Sr–H"}, {"frequency_cm-1": 755, "symmetry": "E″", "area_percent_of_strongest": 26, "kinetic_energy_and_motion": "H 100%; stretches Sr–H"}, {"frequency_cm-1": 764, "symmetry": "A′", "area_percent_of_strongest": "<1", "kinetic_energy_and_motion": "H 100%; stretches Sr–H"}, {"frequency_cm-1": 799, "symmetry": "E′", "area_percent_of_strongest": 21, "kinetic_energy_and_motion": "H 99%; stretches Sr–H"}, {"frequency_cm-1": 833, "symmetry": "E′", "area_percent_of_strongest": 46, "kinetic_energy_and_motion": "H 100%; stretches Sr–H"}, {"frequency_cm-1": 835, "symmetry": "A′", "area_percent_of_strongest": 45, "kinetic_energy_and_motion": "H 100%; stretches Sr–H"}, {"frequency_cm-1": 857, "symmetry": "E″", "area_percent_of_strongest": 5, "kinetic_energy_and_motion": "H 100%; stretches Sr–H"}, {"frequency_cm-1": 875, "symmetry": "A′", "area_percent_of_strongest": 15, "kinetic_energy_and_motion": "H 100%; stretches Sr–H"}, {"frequency_cm-1": 897, "symmetry": "E′", "area_percent_of_strongest": 44, "kinetic_energy_and_motion": "H 100%; stretches Sr–H"}, {"frequency_cm-1": 919, "symmetry": "E″", "area_percent_of_strongest": 94, "kinetic_energy_and_motion": "H 100%; stretches Sr–H"}, {"frequency_cm-1": 922, "symmetry": "A′", "area_percent_of_strongest": 31, "kinetic_energy_and_motion": "H 100%; stretches Sr–H"}, {"frequency_cm-1": 930, "symmetry": "E′", "area_percent_of_strongest": 15, "kinetic_energy_and_motion": "H 100%; stretches Sr–H"}, {"frequency_cm-1": 974, "symmetry": "E′", "area_percent_of_strongest": 42, "kinetic_energy_and_motion": "H 100%; stretches Sr–H"}, {"frequency_cm-1": 1014, "symmetry": "A′", "area_percent_of_strongest": 1, "kinetic_energy_and_motion": "H 100%; stretches Sr–H"}, {"frequency_cm-1": 1037, "symmetry": "E′", "area_percent_of_strongest": 11, "kinetic_energy_and_motion": "H 100%; stretches Sr–H"}, {"frequency_cm-1": 1084, "symmetry": "A′", "area_percent_of_strongest": 16, "kinetic_energy_and_motion": "H 100%; stretches Sr–H"}], "optical_modes_by_where_symmetry_allows_them": {"Raman": "12A′ + 6E″", "infrared": "8A″", "Raman and infrared": "14E′"}, "mean_electronic_permittivity": 3.62}, "structure": {"cell": {"a": 9.962, "c": 3.933}, "sites": [["Sr", "1a", 0, 0, 0], ["Sr", "3j", 0.4123, 0.1077, 0], ["Sr", "3k", 0.1172, 0.7174, 0.5], ["H", "3j", 0.1188, 0.2766, 0], ["H", "3j", 0.4248, 0.3652, 0], ["H", "3k", 0.0489, 0.4396, 0.5], ["H", "3k", 0.2161, 0.113, 0.5], ["Cl", "1c", "1/3", "2/3", 0], ["Cl", "1f", "2/3", "1/3", 0.5]], "relaxed_in": "r²SCAN", "starting_structure": "a calculated one from the Materials Project"}, "ground_state": {"method": "r²SCAN", "program": "dft", "energy_above_hull_meV_per_atom": 0, "magnetic_order": "none"}, "notes_on_the_results": {"notes": ["The line at 919 cm⁻¹ is 94% as strong as the strongest, so a small error could make them change places.", "In the vibration at 668 cm⁻¹, with the largest move of an atom taken as 0.1 Å, the first-order changes of length include −0.05 to +0.09 Å for Sr–H (2.39 to 2.79 Å long, and changing most at 2.59).", "For the three strongest lines, the sites with at least 15% of the kinetic energy are: H4 (85%) in the A′ line at 668 cm⁻¹; H3 (61%) and H1 (34%) in the E″ line at 919 cm⁻¹; H3 (55%), H2 (19%) and H4 (15%) in the E′ line at 833 cm⁻¹. An element's sites are numbered in the structure's order.", "A separate calculation of its harmonic spectrum, by frozen waves, found no imaginary mode at its own wavevectors."]}, "run_times": {"this_property": ["r²SCAN DFPT Γ-point phonons, permittivity and Born charges with their ground state (21 atoms, 54 k-points, further k-points of its own for the field's response): 53 s on 16 vCPUs (AMD EPYC).", "r²SCAN DFPT Raman tensors and χ⁽²⁾ with their ground state (21 atoms, 16 k-points, 20-point k-mesh for the density and further k-points of its own for the field's response): 34 s on 16 vCPUs (AMD EPYC).", "Together these used 23 vCPU-minutes."]}}